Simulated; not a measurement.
{"formula": "TiVCl6", "space_group": "P-31m", "property": "magnetic ground state among collinear orders", "method": {"name": "r²SCAN+U+rVV10 (U = 1.4 eV on Ti and 1 eV on V)", "program": "dft", "known_error": "On oxides and halides with a U in our tests, it told rightly whether a magnet has a net moment or is an antiferromagnet in 158 of 184, missed measured ordered moments by 0.3 μB on average, and gave an order to 10 of 11 that really have none. Its competing phases and elements may have used any of our builds. Put on one zero, their energies agreed within 0.13 meV per atom in nine of ten, but about one magnetic run in fifty ended in another state."}, "notes": ["The moments are spins alone, and a site's is that within a sphere whose radius is about 0.4 of its atom's shortest bond.", "In our tests on five chlorides and bromides, the gap in r²SCAN with a U was up to 1.5 eV too narrow."], "caution": "Some of these results are doubtful; see the notes after them.", "values": {"magnetic_order": "antiferromagnetic", "kind_of_order_is_decided_in_this_method": true, "net_moment_μB_per_formula_unit": 0.0, "site_moments_μB": {"V": [2.23, -2.23]}, "list_of_orders": [{"order": "the ground state's order (spins opposed in all of the V–V pairs at 5.93 Å and none at 6.14 Å)", "energy_meV_per_magnetic_atom": -6.8}, {"order": "spins opposed in all of the V–V pairs at 5.93 Å and 1/3 at 6.14 Å", "energy_meV_per_magnetic_atom": -3.3}, {"order": "spins opposed in all of the V–V pairs at 5.93 Å and 2/3 at 6.14 Å", "energy_meV_per_magnetic_atom": -3.1}, {"order": "parallel spins (0.4 μB on Ti)", "energy_meV_per_magnetic_atom": 0}, {"order": "Ti opposed to V (spins opposed in all of the Ti–V pairs at 2.96 Å, none of the V–V pairs at 5.93 Å, none of the Ti–Ti pairs at 6.14 Å and none of the V–V pairs at 6.14 Å) (0.6 μB on Ti and 1.7 μB on V)", "energy_meV_per_magnetic_atom": 292}]}, "structure": {"cell": {"a": 6.128, "c": 5.93}, "sites": [["Ti", "1a", 0, 0, 0], ["V", "1b", 0, 0, 0.5], ["Cl", "6k", 0.3082, 0, 0.2403]], "relaxed_in": "r²SCAN+U+rVV10 (U = 1.4 eV on Ti and 1 eV on V)", "starting_structure": "a calculated one from the Open Quantum Materials Database"}, "ground_state": {"method": "r²SCAN+U+rVV10", "program": "dft", "energy_above_hull_meV_per_atom": 32}, "notes_on_the_results": {"notes": ["By their coarse meshes of k-points, the list's energies can be several meV off.", "Spins are opposed in all of the V–V pairs at 5.93 Å and in none at 6.13 Å. The spins form alternating (001) layers, 5.9 Å apart.", "This is the lowest state found from eight collinear starts. The list's distances and energies, per V, are from rougher runs with fewer k-points, on the structure relaxed from parallel spins. With the two compared states relaxed and with the full k-points, this state lies 7.8 meV per V below parallel spins. The list leaves out further states, from +0.1 up. In the list, the state at +292 is a metal.", "The electrons with a U may settle in several states, and this is the lowest that a search found in this cell."]}}